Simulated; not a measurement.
{"formula": "Ra2CuSi2O7", "space_group": "P-42_1m", "property": "refractive index and optical absorption", "method": {"name": "r²SCAN by independent particles, moved to HSE06's gap, without excitons, local fields, phonons or spin–orbit coupling", "program": "dft", "known_error": "We have no test on magnets, and in our tests on 54 other crystals with direct gaps over 1.2 eV, it missed the refractive index measured below the gap by 3% on average."}, "notes": ["The onsets share the error of HSE06's gap. In our tests on nine magnetic oxides of copper, HSE06's gap was always wider than the measured one, by 1.4 eV on average.", "The remaining notes are on the crystal's structure and ground state.", "Nearly all the compounds of Ra from which the hull is built are copies of like elements' compounds, so a missing competing phase is likelier than usual.", "r²SCAN can choose the wrong magnetic order, or give one to a crystal that really has none."], "caution": "Some of these results are doubtful; see the notes after them.", "values": {"refractive_index_at_long_wavelengths": 1.7, "electronic_permittivity": 2.88, "refractive_index_at_589_nm": 1.72, "refractive_index_at_589_nm_by_polarisation": {"across c": 1.74, "along c": 1.68}, "birefringence_at_long_wavelengths": 0.042, "birefringence_at_589_nm": 0.055, "abbe_number": 37, "onset_of_direct_absorption_at_1_per_μm_eV": 3.88, "onset_above_band_gap_eV": 0.01, "onset_of_direct_absorption_at_10_per_μm_eV": 3.89, "direct_absorption_at_589_nm_per_μm": 0, "efficiency_of_an_ideal_solar_cell_0.5_μm_thick_by_direct_absorption_percent": 0.1}, "structure": {"cell": {"a": 8.416, "c": 5.431}, "sites": [["Ra", "4e", 0.1677, 0.6677, 0.4916], ["Cu", "2a", 0, 0, 0], ["Si", "4e", 0.3668, 0.8668, 0.0194], ["O", "2c", 0, 0.5, 0.8795], ["O", "4e", 0.3669, 0.8669, 0.7244], ["O", "8f", 0.078, 0.1991, 0.8555]], "relaxed_in": "r²SCAN", "starting_structure": "a guess, made by putting other elements into another crystal's structure, with its cell estimated from like compounds, by learned potentials and a fit to DFT's volumes"}, "ground_state": {"method": "r²SCAN", "program": "dft", "energy_above_hull_meV_per_atom": 28, "magnetic_order": "antiferromagnetic"}, "notes_on_the_results": {"notes": ["Every transition is moved up by 2.27 eV, which makes the least direct gap 3.88 eV, as in HSE06. That is also its band gap, to within 0.02 eV.", "The transition across r²SCAN's least direct gap, at R, is weak: its Kane energy 2|p|²/m is 0.11 eV, as a mean over polarisations (0.16 across c and 0.00 along c). No transition at that point up to 3.0 eV higher has a mean Kane energy of 1 eV. But absorption is strong just above that gap, so the transition across the least direct gap doesn't describe the edge.", "Some polarisation reaches 1 per μm at 3.88 eV, and at 4.07 eV all of them do, a spread of 0.19 eV. By axis, it is first reached at 3.88 eV across c and 4.07 eV along c.", "Up to 11 eV, the mean ε₂, smoothed by 0.1 eV, has peaks of 0.94 at 4.0 eV and 0.64 at 6.7 eV.", "The shift exceeds the gap that it corrects, so the strength of the absorption near the edge is uncertain. Where that absorption is strong, the index is uncertain too, even at long wavelengths. In a magnet one shift for all transitions is crude, and those within an ion's own shell, which colour many such crystals, are missing.", "The remaining notes are on the crystal's structure and ground state.", "Another structure of this formula, one built by analogy with a form of Ba₂CuSi₂O₇, in space group C2/c, lies 7 meV per atom below the crystal.", "Without a U, the gap in r²SCAN of a compound with moments on an open d shell can be several times too narrow."]}, "run_times": {"this_property": ["HSE06 single point with band energies (24 atoms, 8 k-points, bands at 4 k-points, spin-polarised): 72 s on 32 vCPUs (Intel Xeon).", "r²SCAN single point with independent-particle optics, 2 runs (24 atoms, 175 k-points, spin-polarised): 91 s (1 k-point for the optics, 56 empty bands) and 13 min (99 empty bands, k·p interpolation between the k-points) on 16 vCPUs (Intel Xeon).", "Together these used 4.6 vCPU-hours."]}}